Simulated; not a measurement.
{"formula": "Ba3Sn2P4", "space_group": "P2_1/c", "property": "point defect", "of": {"defect": "Ba vacancy", "site": ["Ba", "4e", 0.233, 0.0614, 0.5481]}, "method": {"name": "r²SCAN+rVV10 supercell at one k-point, searched from several starting structures in PBEsol, corrected for its size, and set against HSE06's band edges", "program": "VASP 6.6.1, with our DFT code for the band edges and the permittivity, and pydefect 0.10.1 for the correction"}, "notes": ["Charges from +2 to −2 were calculated, in a supercell of 108 atoms whose images lie 13.1 Å apart. There, at one mean-value k-point, away from Γ, VASP relaxed 20 defect structures with PBEsol, and then, with r²SCAN+rVV10, the best at each charge that the defect held. A relaxation stops, often at its first step in the second functional, once it is predicted to gain under 4 meV more in the first or 8 meV in the second, and that gain is counted. One that runs out of steps may have up to 50 meV left. The size correction (after Kumagai and Oba) uses a static permittivity of 16.8 to 18.2 by axis. Of three sites it is on the one that is lowest at a charge of 0, by 0.12 and 0.20 eV in PBEsol. Its other charges were started only there, and on another site its levels may differ.", "Two or more of the vacancy's holes can bond the anions around it in many ways, and the search began from few of those. In our tests on cations' vacancies a wider one lowered some states by over 1 eV, and changed the stable charges of 25 of 38, mostly by adding a positive one low in the gap. So at the charges that hold that many holes the energy may be too high, and a stable charge or a level may be missing or wrong.", "Only the nearest neighbours are listed, so longer bonds may be left out."], "caution": "Some of these results are doubtful; see the notes after them.", "structure": {"cell": {"a": 7.906, "b": 19.331, "c": 7.878, "beta": 112.82}, "sites": [["Ba", "4e", 0.1813, 0.1955, 0.0515], ["Ba", "4e", 0.233, 0.0614, 0.5481], ["Ba", "4e", 0.2968, 0.688, 0.9302], ["Sn", "4e", 0.2276, 0.5055, 0.5542], ["Sn", "4e", 0.3542, 0.6203, 0.413], ["P", "4e", 0.0268, 0.5571, 0.7099], ["P", "4e", 0.0694, 0.6793, 0.1989], ["P", "4e", 0.4421, 0.1897, 0.8166], ["P", "4e", 0.4688, 0.072, 0.2811]], "relaxed_in": "r²SCAN+rVV10", "starting_structure": "a measured one from the Crystallography Open Database"}, "values": {"host_band_gap_eV": 1.34, "stable_charges": [2, 1, 0, -2], "further_charges_may_be_stable": true, "transition_levels": [{"charges": "+2/+1", "above_valence_band_eV": null, "below_conduction_band_eV": null}, {"charges": "+1/0", "above_valence_band_eV": null, "below_conduction_band_eV": null}, {"charges": "0/-2", "above_valence_band_eV": 0.34, "below_conduction_band_eV": 1.01}], "formation_energy_with_fermi_level_at_valence_band_top_eV": {"+2": null, "+1": 2.73, "0": 3.06, "-2": 3.74}, "formation_energy_with_fermi_level_in_mid_gap_eV": 2.39, "growth_for_these_energies": {"favours_the_defect": "most", "chemical_potentials_from_elements_at_0_K_eV": {"Ba": -2.49}, "in_equilibrium_with": ["elemental Sn", "solid BaP₃ from the Materials Project"]}, "opposite_growth": {"chemical_potentials_from_elements_at_0_K_eV": {"Ba": -1.85}, "in_equilibrium_with": ["solid BaSn₂ from the Materials Project", "solid Ba₃SnP₃ from the Materials Project"], "adds_to_formation_energy_eV": 0.64}, "unpaired_electrons": {"+2": 0, "+1": 1, "0": 0, "-2": 0}}, "ground_state": {"method": "r²SCAN+rVV10", "program": "our DFT code", "energy_above_hull_meV_per_atom": 0, "magnetic_order": "none"}, "notes_on_the_results": {"notes": ["Aligned by the mean electrostatic potential, HSE06's valence-band top lies 0.23 eV below r²SCAN+rVV10's, and its conduction-band bottom 0.18 eV above r²SCAN+rVV10's, whose gap is 0.94 eV with the supercell's settings. These values leave out spin–orbit coupling, which hardly changes the ground state's gap. Unless it is said below, a deep level stays put while those edges move, so its depth changes by that edge's shift.", "The level (0/−2) is where those two charges cross, but the charge −1 may be stable between them, since its hole might trap itself in so polar a crystal, and no distortion that would trap it was calculated. The charge of 0 may not be stable at all, since the state at a charge of −1 may lie lower. At a charge of +2 and +1 the hole has a wide orbital made of the band's own states, so that hole's energy is counted from the valence-band top, and moves with it from r²SCAN to HSE06. It isn't clear whether one of its orbitals shifts with a band edge from r²SCAN to HSE06, which leaves its donor level unsettled.", "At a charge of 0, one P atom nearby moves 2.9 Å, into the empty site, and then has 2 P at 2.19 to 2.26 Å. At a charge of +1, with one unpaired electron and 53% of the atoms' spin on one Sn and three P, one P atom nearby moves 2.9 Å, into the empty site, and then has 2 P at 2.17 to 2.25 Å. At a charge of +2, one P atom nearby moves 2.9 Å, into the empty site, and then has 2 P at 2.16 to 2.25 Å. At a charge of −2, its 6 nearest P (at first 3.26 to 3.41 Å away) move about 0.1 Å outwards.", "The following capture's numbers are only for information, and aren't settled, since a carrier has a wide orbital, which so small a cell confines. At a charge of +1 the defect can capture an electron from the conduction-band bottom, which frees 1.01 eV. The atoms then move, by 3.1 amu^½ Å in mass-weighted distance, and give 0.21 eV to phonons, so the emission peaks at 0.80 eV. Of that relaxation, 0.06 eV is the correction for the cell's size, mostly for the ions' polarisation beyond it. The motion and its forces are only those within the cell. By the forces that set off that motion, the phonons' mean energy is 24 meV, and so the Huang–Rhys factor is 8.9. That makes the band 0.17 eV wide at half its height in the cold, and 0.26 eV at 300 K. The two states' parabolas cross 0.75 eV up, which is the classical barrier to capture without light. Any error in HSE06's gap passes into these energies.", "These further numbers aren't settled. A state at a charge of −1 isn't counted, since a carrier might trap itself more deeply. If it is counted, then by r²SCAN+rVV10's own states, at +2, +1, 0, −1 and −2, (−1/−2) lies 0.47 eV inside the valence band. A carrier in a wide orbital is counted from its band edge there, and moves with it from r²SCAN to HSE06. The energy of so spread an electron depends on the cell. At its one k-point, the perfect crystal's lowest empty level lies 0.27 eV above the conduction-band bottom.", "These numbers aren't settled, and are only for information. With the Fermi level at the valence-band top, the formation energy came out at 2.54 eV at a charge of +2. Counted from the valence-band top, the runs put the level (+2/+1) at 0.20 eV and the level (+1/0) at 0.33 eV.", "The remaining notes are on the crystal's structure and ground state.", "At its size, the gap in r²SCAN+rVV10 is typically 20 to 40% too narrow, by our tests, and can be under half the real one."], "on_the_method": {"known_error": "This sort of defect wasn't checked systematically, but donors' levels deeper than 0.1 eV were 0.4 eV from measured ones on average, and anion vacancies' 0.6 eV; formation energies were 0.5 eV off for Schottky and Frenkel pairs, nearly all in halides, and a like calculation of neutral oxygen vacancies was 0.8 eV off."}}, "run_times": {"this_property": ["Our DFT code, r²SCAN single point (36 atoms, 10 k-points): 37 s on 4 vCPUs (AMD EPYC).", "Our DFT code, r²SCAN single point (36 atoms, 48 k-points): 29 s on 16 vCPUs (AMD EPYC).", "Our DFT code, r²SCAN single point with band energies, 3 runs (36 atoms, 10 k-points): from 17 s (bands at 10 k-points) to 42 s (bands at 43 k-points) on 16 vCPUs (AMD EPYC), summing to 78 s.", "Our DFT code, HSE06 single point with band energies (36 atoms, 6 k-points, bands at 3 k-points): 5.1 min on 32 vCPUs (AMD EPYC).", "Our DFT code, r²SCAN single point with band energies (36 atoms, 20 k-points, bands at 4 k-points): 21 s on 16 vCPUs (AMD EPYC).", "Our DFT code, r²SCAN DFPT Γ-point phonons, permittivity and Born charges with their ground state (36 atoms, 24 k-points, further k-points of its own for the field's response): 8.5 min on 16 vCPUs (AMD EPYC).", "pydefect, finite-size charge corrections, 19 runs: 2 to 5 s each on 4 vCPUs (AMD EPYC), summing to 55 s.", "Its runs, timed or not, include those on the perfect crystal, and any on an element, but not those behind its hull of competing phases."]}}